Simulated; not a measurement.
{"formula": "Zr3N4", "space_group": "I-43d", "property": "relaxed structure and ground state", "method": {"name": "r²SCAN", "program": "VASP 6.6.1", "in_general": "The crystal is relaxed with density functional theory in VASP, a plane-wave PAW code, using r²SCAN, a meta-GGA functional, with spin. DFT starts from a learned potential's guess (PET-MAD or PET-OMat) where that lies near the starting structure, and from the starting structure too where the guess goes far. A few collinear magnetic orders are tried wherever a moment survives, and the relaxation keeps the starting symmetry unless such an order lowers it. All this is at 0 K, for perfectly ordered crystals, without zero-point energy, spin–orbit coupling, a Hubbard U or long-range dispersion forces. VASP gives the energies, forces and stresses, and our own optimiser moves the atoms and the cell, with the stress corrected for the finite cutoff."}, "values": {"volume_Å3_per_atom": 11.11, "density_g_per_cm3": 7.04, "formation_energy_eV_per_atom": -1.749, "cohesive_energy_eV_per_atom": 6.91, "band_gap_eV": 1.0, "least_direct_gap_eV": 1.0, "magnetic_order": "none"}, "structure": {"cell": {"a": 6.777}, "sites": [["Zr", "12a", 0.375, 0, 0.25], ["N", "16c", 0.0647, 0.0647, 0.0647]], "relaxed_in": "r²SCAN", "starting_structure": "a measured one from the Crystallography Open Database", "before_relaxation": {"space_group": "I-43d", "cell": {"a": 6.74}, "sites": [["Zr", "12a", 0.375, 0, 0.25], ["N", "16c", 0.063, 0.063, 0.063]]}}, "measured": ["Measured at an unlisted temperature: a = 6.740 Å (Zerr et al., Nature Materials, 2003; COD 1533301). That crystal was made under high pressure. The relaxed volume is 1.7% larger. In the measured cell, the relaxed fractional coordinates put every atom within 0.02 Å of its measured place."], "notes_on_the_results": {"notes": ["Relaxed Zr₃N₄: space group I-43d, 14 atoms in the primitive cell, 11.11 Å³ per atom, 7.04 g/cm³", "Neighbours: Zr has 8 N (4 at 2.22 and 4 at 2.49 Å) and 12 Zr (8 at 3.17 and 4 at 3.79 Å). N has 6 Zr (3 at 2.22 and 3 at 2.49 Å).", "Formation energy: −1.749 eV per atom, from ω-Zr (space group P6/mmm, lower in r²SCAN than its usual form) and N₂ molecules.", "Magnetism: no moments survive from a start with parallel spins.", "Band gap (r²SCAN): 1.00 eV, direct, at Γ."]}, "run_times": {"this_calculation": ["VASP, r²SCAN single point, 2 runs (14 atoms): 1.7 min (5×5×5 k-mesh) and 1.8 min (3×3×3 k-mesh, spin-polarised, light settings) on 4 vCPUs (AMD EPYC).", "The learned potential PET-OMat, finite-difference Hessian to precondition DFT's relaxation (14 atoms): 6 s on 4 vCPUs (Intel Xeon).", "VASP, r²SCAN relaxation (14 atoms, 3×3×3 k-mesh, 2 steps): 2.2 min on 4 vCPUs (AMD EPYC).", "VASP, r²SCAN single point with band energies (14 atoms, 4×4×4 k-mesh, bands at 34 k-points): 3.4 min on 4 vCPUs (AMD EPYC).", "Together these used 37 vCPU-minutes."]}}